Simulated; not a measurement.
{"formula": "Rb2BaPu3O12", "space_group": "R-3m", "property": "band gap", "method": {"name": "HSE06, without phonons or spin–orbit coupling", "program": "dft", "known_error": "We have no test on such magnets, and in our tests on four magnetic dioxides of actinides HSE06 missed the measured gap by 0.3 eV on average."}, "notes": ["Whether the gap is direct is judged in the zone of the magnetic cell, which is twice as large as the crystal's primitive cell and folds its bands.", "Spin–orbit coupling, which is left out, splits a partly filled f shell, and may change this gap markedly.", "The remaining notes are on the crystal's structure and ground state.", "A partly filled 5f shell has several states in r²SCAN, and a calculation can end in one that is up to 0.1 eV per atom above the lowest, with another gap and another ranking of the magnetic orders.", "r²SCAN puts the filled 5f levels of plutonium too high and the empty ones too low, so the real gap may be much wider than r²SCAN's, as it was by 1.5 to 2 eV in our tests of three dioxides.", "r²SCAN can choose the wrong magnetic order, or give one to a crystal that really has none."], "caution": "The crystal's structure or ground state is in some doubt; see the notes after the results.", "structure": {"cell": {"a": 8.005, "c": 17.246}, "sites": [["Rb", "6c", 0, 0, 0.3933], ["Ba", "3a", 0, 0, 0], ["Pu", "9d", 0.5, 0, 0.5], ["O", "18h", 0.1252, 0.8748, 0.1401], ["O", "18h", 0.1391, 0.8609, 0.7305]], "relaxed_in": "r²SCAN", "starting_structure": "a calculated one from the Alexandria database"}, "values": {"band_gap_eV": 2.8, "gap_type": "indirect, but nearly direct", "least_direct_gap_eV": 2.83, "band_gap_with_spin_orbit_eV": null}, "ground_state": {"method": "r²SCAN", "program": "dft", "energy_above_hull_meV_per_atom": 33, "band_gap_eV": 1.08, "band_gap_with_spin_orbit_eV": 0.76, "magnetic_order": "antiferromagnetic", "kind_of_order_is_decided_in_this_method": false}, "notes_on_the_results": {"notes": ["HSE06 with spin–orbit coupling isn't set up here for magnets. The change that the coupling makes in r²SCAN would leave a gap of 2.48 eV, but what it does to this partly filled shell there needn't hold in HSE06.", "The remaining notes are on the crystal's structure and ground state.", "The ground state's moments on plutonium are the spins alone, without the orbital moments that spin–orbit coupling brings. The real moments on plutonium, and their order, may be quite different, or they may vanish.", "In its magnetic order, a distortion strains the crystal by up to 1.9% and shifts atoms by up to 0.10 Å, which is averaged out in the structure that is given.", "The ground state's band edges weren't searched for again with spin–orbit coupling, so its gap with that may be too wide."]}, "run_times": {"this_property": ["HSE06 single point with band energies, 2 runs (36 atoms, 12 k-points, bands at 6 k-points, spin-polarised): 7.3 to 16 min each on 32 vCPUs.", "PBEsol+U single point, 2 runs (36 atoms, 4 k-points, spin-polarised): 46 to 50 s each on 4 vCPUs (Intel Xeon).", "PBEsol+U search for the lowest filling of the orbitals (36 atoms, 4 k-points, spin-polarised, light settings): 3.4 min on 4 vCPUs (Intel Xeon).", "Together these used 13 vCPU-hours."]}}